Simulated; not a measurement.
{"formula": "Sc2ZnAl3", "space_group": "Fmmm", "property": "Bader charges", "method": {"name": "r²SCAN, with Bader's analysis of the density", "program": "our DFT code", "known_error": "In our tests on over 100 crystals, our DFT code's and VASP's mean charges of an element differed by 0.01 e in the median, and by about 0.3 e at most, in perchlorates, where our DFT code's match a calculation with all the electrons."}, "notes": ["A Bader charge is not an oxidation state: in a salt it's usually smaller, and in an alloy it also counts how the atoms share the space.", "Our own script averages the atoms' charges, and gives any maximum of the density on a bond between two like atoms of a non-metal or metalloid to those atoms.", "Electrons between the atoms, as in an electride, count as an atom's unless the density has a maximum there."], "structure": {"cell": {"a": 6.415, "b": 8.808, "c": 15.257}, "sites": [["Sc", "8f", 0.25, 0.25, 0.25], ["Sc", "8g", 0.2497, 0, 0], ["Zn", "8i", 0, 0, 0.3331], ["Al", "8i", 0, 0, 0.1689], ["Al", "16m", 0, 0.2467, 0.4154]], "relaxed_in": "r²SCAN", "starting_structure": "a calculated one from the Alexandria database"}, "values": {"mean_charges_e": {"Sc": 1.38, "Zn": -1.55, "Al": -0.4}, "mean_basin_volumes_Å3": {"Sc": 12.2, "Zn": 23.6, "Al": 19.9}}, "ground_state": {"method": "r²SCAN", "program": "our DFT code", "energy_above_hull_meV_per_atom": 16, "magnetic_order": "none"}, "notes_on_the_results": {"notes": ["The remaining notes are on the crystal's structure and ground state.", "Another structure of this formula, one built by analogy with a form of Zr₂ZnAl₃, in space group R-3m, lies 14 meV per atom below the crystal."]}, "run_times": {"this_property": ["Our DFT code, r²SCAN single point with Bader charges (12 atoms, 504 k-points): 11 s on 16 vCPUs (AMD EPYC)."]}}